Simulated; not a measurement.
{"formula": "Ba3ThSe5S2", "space_group": "Imm2", "property": "relaxed structure and formation energy", "method": {"name": "r²SCAN+rVV10", "program": "our DFT code"}, "notes": ["A learned potential took the relaxation's first steps, and DFT finished it. No distortion of lower symmetry was looked for, except any that an order of spins or orbitals brings, so the crystal may be unstable against one.", "The values with spin–orbit coupling rest on a further run, with no atom moved. All the others leave it out. In our tests on ThN and ThTe, the coupling raised the formation energy by 0.01 eV per atom in our DFT code, but by 0.06 and 0.03 in VASP.", "The hull is built from a list of measured and predicted phases of these elements, in the same method. Most of those were relaxed by a learned potential and then loosely by DFT, which in a few left the potential's cell as it was.", "In our tests the cohesive energies of Th to Cm missed by up to 1 eV per atom.", "A label such as Ba1 counts that element's sites, in the structure's order.", "The formation energy is relative to bcc Ba, fcc Th, trigonal Se and orthorhombic S₈.", "Our list of phases has no other structure of this formula, so none was compared.", "Thorium has no stable isotope, so this crystal is radioactive.", "The gap in r²SCAN+rVV10 is typically 20 to 30% too narrow, by our tests."], "structure": {"cell": {"a": 5.818, "b": 12.45, "c": 9.342}, "sites": [["Ba", "2a", 0, 0, 0], ["Ba", "4d", 0, 0.2625, 0.2986], ["Th", "2b", 0, 0.5, 0.92], ["Se", "2a", 0, 0, 0.3603], ["Se", "4d", 0, 0.2652, 0.9537], ["Se", "4d", 0, 0.4046, 0.6177], ["S", "4c", 0.3196, 0, 0.7088]], "relaxed_in": "r²SCAN+rVV10", "before_relaxation": {"source": "a calculated one, made by putting other elements into a structure from the Materials Project or the Crystallography Open Database and relaxing it with the learned potential PET-OMat", "space_group": "Imm2", "cell": {"a": 5.867, "b": 12.582, "c": 9.527}, "sites": [["Ba", "2a", 0, 0, 0], ["Ba", "4d", 0, 0.2631, 0.2975], ["Th", "2b", 0, 0.5, 0.9207], ["Se", "2a", 0, 0, 0.3591], ["Se", "4d", 0, 0.2667, 0.9542], ["Se", "4d", 0, 0.4049, 0.6208], ["S", "4c", 0.3206, 0, 0.7048]]}}, "values": {"formation_energy_eV_per_atom": -1.947, "energy_above_hull_meV_per_atom": 33, "cohesive_energy_eV_per_atom": 4.92, "band_gap_eV": 1.81, "gap_is_direct": false, "least_direct_gap_eV": 1.91, "density_g_per_cm3": 5.41, "volume_Å3_per_atom": 30.76, "magnetic_order": "none", "formation_energy_with_spin_orbit_eV_per_atom": -1.946, "band_gap_with_spin_orbit_eV": 1.76, "least_direct_gap_with_spin_orbit_eV": 1.87, "dimensions_of_bonding": 3, "is_polar": true, "nearest_neighbours_Å": {"S–S": 2.1, "Se–Se": 2.37, "Th–S": 2.89, "Th–Se": 2.94, "Ba–Se": 3.22, "Ba–S": 3.25}, "neighbours": {"Ba1": "2 S at 3.30 Å and 7 Se (6 at 3.33 and 1 at 3.37 Å)", "Ba2": "7 Se (5 at 3.22 to 3.47 and 2 at 3.96 Å) and 2 S at 3.25 Å", "Th": "2 S at 2.89 Å and 6 Se (2 at 2.94, 2 at 2.96 and 2 at 3.06 Å)", "Se1": "2 Th at 2.96 Å (158° apart) and 3 Ba (2 at 3.32 and 1 at 3.37 Å)", "Se2": "1 Th at 2.94 Å and 4 Ba (1 at 3.22, 2 at 3.27 and 1 at 3.33 Å)", "Se3": "1 Se at 2.37 Å, 1 Th at 3.06 Å and 5 Ba (2 at 3.33, 1 at 3.47 and 2 at 3.96 Å)", "S": "1 S at 2.10 Å, 1 Th at 2.89 Å and 3 Ba (2 at 3.25 and 1 at 3.30 Å)"}, "lowest_mixture_of_other_formulas": [{"formula": "BaSe3", "space_group": "P-42_1m", "share_of_atoms": 0.291, "formation_energy_eV_per_atom": -1.266, "structure_is_from": "the Materials Project"}, {"formula": "BaTh2S5", "space_group": "P2_1/c", "share_of_atoms": 0.291, "formation_energy_eV_per_atom": -2.423, "structure_is_from": "the Materials Project"}, {"formula": "BaSe", "space_group": "Fm-3m", "share_of_atoms": 0.218, "formation_energy_eV_per_atom": -2.395, "structure_is_from": "the Materials Project"}, {"formula": "Ba3ThSe7", "space_group": "Imm2", "share_of_atoms": 0.2, "formation_energy_eV_per_atom": -1.92, "structure_is_from": "the Materials Project"}], "energy_above_that_mixture_meV_per_atom": 33}, "notes_on_the_results": {"notes": ["Through its 7 Se and 2 S, Ba1 shares faces with 6 Ba and 2 Th, edges with 2 Ba, and corners with 4 Ba and 4 Th. Through its 7 Se and 2 S, Ba2 shares faces with 3 Ba and 3 Th, edges with 7 Ba, and corners with 3 Ba and 1 Th. Through its 6 Se and 2 S, Th shares faces with 8 Ba, and corners with 6 Ba and 2 Th.", "No moments survive from a start with parallel spins.", "The band gap is indirect, from a point near k = (0.53, 0, 0) to the zone-boundary point k = (0.5, 0.5, 0). At their nearest, the two edges' k-points lie 0.25 Å⁻¹ apart. The least direct gap lies at a point near k = (0.5, 0, 0). Here k is in the reciprocal axes of the conventional cell."], "on_the_method": {"known_error": "On compounds with a large volume per atom in our tests, it missed measured formation enthalpies by 0.06 eV per atom and volumes by 1.7% on average. Its competing phases and elements may have used any of our builds. Put on one zero, their energies agreed within 0.13 meV per atom in nine of ten, but about one magnetic run in fifty ended in another state."}}, "run_times": {"relaxation_and_ground_state": ["The learned potential PET-MAD, first guess at the structure, which DFT may not use (11 atoms): 10 s on 4 vCPUs (AMD EPYC).", "Our DFT code, r²SCAN+rVV10 single point, 3 runs (11 atoms): from 12 s (24 k-points) to 34 s (135 k-points) on 4 vCPUs (Intel Xeon), summing to 71 s.", "Our DFT code, r²SCAN+rVV10 relaxation (11 atoms, 32 k-points, 6 steps): 34 s on 4 vCPUs (Intel Xeon).", "Our DFT code, r²SCAN+rVV10 single point with band energies (11 atoms, 32 k-points, bands at 57 k-points): 14 s on 16 vCPUs (Intel Xeon).", "Our DFT code, r²SCAN+rVV10 single point with band energies, 2 runs (11 atoms, 32 k-points): 12 s (bands at 17 k-points) and 16 s (bands at 28 k-points) on 4 vCPUs (AMD EPYC).", "Our DFT code, r²SCAN+rVV10+SOC single point with band energies (11 atoms, 24 k-points, bands at 11 k-points): 8 s on 16 vCPUs (AMD EPYC).", "Together these used 15 vCPU-minutes."]}}